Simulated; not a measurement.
{"formula": "Bi2Ge2O7", "space_group": "C2/m", "property": "Seebeck coefficient against doping and temperature", "of": {"carriers": "holes"}, "method": {"name": "Boltzmann equation at a constant relaxation time, on r²SCAN's bands with spin–orbit coupling", "program": "The DFT code and BoltzTraP2 26.3.1"}, "notes": ["BoltzTraP2 interpolated the bands from 232 k-points that symmetry leaves distinct, and misses further points near the edges by about 1 meV.", "Each mass is that of one parabolic band with as many holes and the same conductivity or Seebeck coefficient.", "The values without an axis are for grains of all orientations side by side. In so low a symmetry the axes are the conductivity's principal ones, which are found anew at each doping and temperature.", "While one sign of carrier conducts, the coefficient depends on how the relaxation time changes with energy, and not on its length. The second set of values has scattering in proportion to the density of states, which in doped crystals missed measurements by more, nearly always falling short, and sometimes had the wrong sign.", "The highest power factor is sought among the dopings of 10¹⁷ to 10²¹ per cm³ that give the coefficient the carriers' own sign, and leave the Fermi level within 0.5 eV of the gap.", "Doping only moves the Fermi level in the static crystal's bands, which is crude at 10²¹ per cm³. Phonon drag and polarons are left out, and whether the crystal can be so doped or so heated isn't calculated.", "The remaining notes are on the crystal's structure and ground state.", "With spin–orbit coupling a gap in r²SCAN is usually too narrow, so it needn't be nearer the real one than the gap without."], "caution": "Some of these results are doubtful; see the notes after them.", "structure": {"cell": {"a": 7.324, "b": 9.102, "c": 4.935, "beta": 99.45}, "sites": [["Bi", "4g", 0, 0.2992, 0], ["Ge", "4i", 0.2296, 0, 0.4336], ["O", "2c", 0, 0, 0.5], ["O", "4i", 0.3816, 0, 0.7513], ["O", "8j", 0.2614, 0.1588, 0.2494]], "relaxed_in": "r²SCAN", "starting_structure": "a calculated one, made by putting other elements into a structure from the Materials Project or the Crystallography Open Database and relaxing it with the learned potential PET-OMat"}, "values": {"net_doping_per_cm3": [1e+18, 1e+19, 1e+20, 1e+21], "seebeck_coefficient_microvolt_per_K": {"300 K": [584, 386, 194, 59], "600 K": [669, 471, 276, 109], "900 K": [722, 524, 327, 146]}, "seebeck_coefficient_with_scattering_by_density_of_states_microvolt_per_K": {"300 K": [548, 351, 160, 23], "600 K": [621, 423, 228, 62], "900 K": [669, 470, 274, 97]}, "seebeck_coefficient_by_axis_microvolt_per_K": {"best conducting": {"300 K": [582, 385, 193, 64], "600 K": [672, 475, 280, 120], "900 K": [732, 534, 338, 160]}, "second": {"300 K": [580, 382, 189, 52], "600 K": [660, 462, 267, 97], "900 K": [708, 510, 313, 130]}, "third": {"300 K": [612, 414, 218, 55], "600 K": [688, 490, 291, 96], "900 K": [723, 524, 326, 131]}}, "conductivity_over_relaxation_time_1e18_per_ohm_m_s": {"300 K": [0.021, 0.21, 2.1, 18], "600 K": [0.019, 0.19, 1.9, 17], "900 K": [0.017, 0.17, 1.7, 15]}, "conductivity_over_relaxation_time_by_axis_1e18_per_ohm_m_s": {"best conducting": {"300 K": [0.032, 0.32, 3.1, 27], "600 K": [0.029, 0.29, 2.9, 26], "900 K": [0.027, 0.27, 2.7, 25]}, "second": {"300 K": [0.026, 0.26, 2.6, 20], "600 K": [0.023, 0.23, 2.2, 18], "900 K": [0.02, 0.2, 1.9, 16]}, "third": {"300 K": [0.0053, 0.053, 0.56, 5.8], "600 K": [0.006, 0.06, 0.6, 5.3], "900 K": [0.0056, 0.056, 0.56, 4.8]}}, "fermi_level_below_the_valence_band_top_eV": {"300 K": [-0.12, -0.06, 0.01, 0.16], "600 K": [-0.28, -0.16, -0.04, 0.15], "900 K": [-0.47, -0.29, -0.11, 0.12]}, "conductivity_mass_in_electron_masses": {"300 K": [1.3, 1.3, 1.4, 1.6], "600 K": [1.5, 1.5, 1.5, 1.7], "900 K": [1.6, 1.6, 1.6, 1.8]}, "seebeck_mass_in_electron_masses": {"300 K": [2.0, 2.0, 2.0, 2.0], "600 K": [2.0, 2.0, 2.0, 2.0], "900 K": [2.0, 2.0, 2.0, 2.0]}, "highest_power_factor_over_relaxation_time_1e10_W_per_m_K2_s": {"300 K": 8.2, "600 K": 21, "900 K": 33}, "doping_at_that_power_factor_per_cm3": {"300 K": 2e+20, "600 K": 6e+20, "900 K": 9e+20}, "seebeck_coefficient_at_that_power_factor_microvolt_per_K": {"300 K": 150, "600 K": 144, "900 K": 157}, "gap_of_these_bands_eV": 2.06}, "ground_state": {"method": "r²SCAN", "program": "dft", "energy_above_hull_meV_per_atom": 48, "magnetic_order": "none"}, "notes_on_the_results": {"notes": ["The bands have a gap of 2.06 eV, against a gap of 2.43 eV without spin–orbit coupling.", "Within 0.3 eV of their top, the valence bands have maxima at the zone-boundary point k = (0, 0, 0.5) (one valley). Here k is in the reciprocal axes of the conventional cell. Valleys with a barrier of under 15 meV between them count as one.", "The remaining notes are on the crystal's structure and ground state.", "Learned potentials relaxed some other structures of this formula and put them higher, and DFT didn't calculate them, so one may still be lower.", "Without spin–orbit coupling, a wide gap in r²SCAN of an oxide of Bi is typically within about 10% of the measured edge of absorption."], "on_the_method": {"known_error": "In our only tests with gaps over 1 eV in r²SCAN, on three oxides and TiCoSb, whose gaps reach 2.2 eV, it fell short of all 14 measured coefficients, typically by a third."}}, "run_times": {"this_property": ["r²SCAN+SOC single point with band energies, 3 runs (11 atoms, 60 k-points): from 14 s (bands at 33 k-points) to 29 s (bands at 149 k-points) on 16 vCPUs (AMD EPYC), summing to 64 s.", "BoltzTraP2, band interpolation and Boltzmann transport (11 atoms, 4 bands, 232 irreducible k-points): 3 s on 4 vCPUs (AMD EPYC).", "BoltzTraP2, band interpolation and search for valleys (11 atoms, 4 bands, 232 irreducible k-points): 2 s on 4 vCPUs (AMD EPYC).", "Together these used 17 vCPU-minutes."]}}